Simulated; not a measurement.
{"formula": "TaNi2Ir", "space_group": "Amm2", "property": "plasma frequency and Fermi velocity", "method": {"name": "r²SCAN", "program": "The DFT code and BoltzTraP2 26.3.1", "known_error": "In our tests on 28 metals, its plasma frequencies missed the measured ones by 13% in the median and were mostly too high, most of all in the magnets Fe and FeSn, at 1.7 and 2.6 times the measured."}, "notes": ["BoltzTraP2 interpolated the bands from 325 irreducible k-points. The sums over the Fermi surface are at 300 K, without spin–orbit coupling. The plasma frequency is Drude's, unscreened. All electrons are taken to have one mean free path λ, which isn't calculated. Correlations that make electrons heavier are left out."], "caution": "The crystal's structure or ground state is in some doubt; see the notes after the results.", "structure": {"cell": {"a": 4.261, "b": 5.409, "c": 9.1}, "sites": [["Ta", "2a", 0, 0, 0], ["Ta", "2b", 0.5, 0, 0.3279], ["Ni", "2a", 0, 0, 0.5018], ["Ni", "2b", 0.5, 0, 0.829], ["Ni", "4d", 0, 0.2388, 0.7527], ["Ir", "4e", 0.5, 0.2401, 0.5851]], "relaxed_in": "r²SCAN", "starting_structure": "a calculated one, made by putting other elements into a structure from the Materials Project or the Crystallography Open Database and relaxing it with the learned potential PET-OMat"}, "values": {"plasma_frequency_eV": 2.15, "rms_fermi_velocity_1e5_m_per_s": 2.91, "resistivity_times_mean_free_path_1e-16_ohm_m2": 37.1, "lowest_plasma_frequency_eV": 1.54, "highest_plasma_frequency_eV": 2.43, "resistivity_times_mean_free_path_along_best_axis_1e-16_ohm_m2": 31.0, "resistivity_times_mean_free_path_along_worst_axis_1e-16_ohm_m2": 51.2}, "ground_state": {"method": "r²SCAN", "program": "dft", "energy_above_hull_meV_per_atom": 16, "magnetic_order": "none"}, "notes_on_the_results": {"notes": ["The plasma frequency is 2.43 eV along b, 2.36 along c and 1.54 along a, with a root mean square of 2.15. On their own k-mesh, these sums have 0.27 states per eV and atom at the Fermi level.", "The resistivity times λ is 31.0 × 10⁻¹⁶ Ω m² along b, 34.5 along c and 51.2 along a, with a harmonic mean of 37.1.", "The remaining notes are on the crystal's structure and ground state.", "The crystal lies 16 meV per atom above another structure of this formula, one from OQMD in space group Cmcm."]}, "run_times": {"this_property": ["r²SCAN single point with band energies (8 atoms, 420 k-points, bands at 135 k-points): 29 s on 4 vCPUs (AMD EPYC).", "r²SCAN single point with band energies, 2 runs (8 atoms, 420 k-points): 15 s (bands at 325 k-points) and 20 s (bands at 320 k-points) on 16 vCPUs (AMD EPYC).", "BoltzTraP2, band interpolation and Boltzmann transport, 2 runs (8 atoms): 4 s (7 bands, 135 irreducible k-points) and 5 s (8 bands, 325 irreducible k-points) on 4 vCPUs (Intel Xeon).", "Together these used 12 vCPU-minutes."]}}